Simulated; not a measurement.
{"formula": "Nb5W4Mo", "space_group": "P4/mmm", "property": "electric field gradients and quadrupole couplings", "method": {"name": "r²SCAN", "program": "dft", "known_error": "In our tests on 74 crystals, 83 quadrupole couplings of various elements lay typically 10% from the measured ones, and within 25% four times in five, though small ones can be far off."}, "notes": ["Spin–orbit coupling is left out, which can move the gradients at and beside W. In our tests it moved some heavy elements' by next to nothing, and Bi's in Bi₂Se₃ by over half."], "caution": "Some of these results are doubtful; see the notes after them.", "values": {"sites": null}, "structure": {"cell": {"a": 3.224, "c": 16.143}, "sites": [["Nb", "1a", 0, 0, 0], ["Nb", "2g", 0, 0, 0.2003], ["Nb", "2g", 0, 0, 0.4007], ["W", "2h", 0.5, 0.5, 0.1], ["W", "2h", 0.5, 0.5, 0.3002], ["Mo", "1d", 0.5, 0.5, 0.5]], "relaxed_in": "r²SCAN", "starting_structure": "a calculated one from the Alexandria database"}, "ground_state": {"method": "r²SCAN", "program": "dft", "energy_above_hull_meV_per_atom": 23, "magnetic_order": "none"}, "notes_on_the_results": {"notes": ["The gradients are for atoms at rest. Vzz is the tensor's principal value of largest size, in 10²¹ V/m², and η its asymmetry. C_Q is the size of eQVzz/h, for ⁹³Nb, which has spin 9/2 and Q = −320 mb (Stone, IAEA, INDC(NDS)-0833, 2021). A site's number counts its element's sites in the structure's order. None is given as a value, since a gradient at Nb didn't settle.", "The gradient at Nb1 didn't settle, since its Vzz of about −0.02 changes by 0.17 on a coarser mesh of k-points.", "The gradient at Nb2 didn't settle, since its Vzz of about −0.02 changes by 0.15 on a coarser mesh of k-points.", "The gradient at Nb3 didn't settle, since its Vzz of about −0.04 changes by 0.13 on a coarser mesh of k-points.", "Vzz at other sites: W1 +0.15, W2 +0.55, Mo −0.71. Vzz at W is unsure, since it changes much with the k-points.", "At another element's site that isn't called unsure, a coarser mesh of k-points may change the gradient by up to a quarter, or by 0.04 × 10²¹ V/m² where it is small."]}, "run_times": {"this_property": ["r²SCAN single point with electric field gradients, 2 runs (10 atoms): 10 s (1,176 k-points) and 16 s (2,352 k-points) on 16 vCPUs (AMD EPYC)."]}}